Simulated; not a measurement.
{"formula": "Zr5NbC6", "space_group": "C2/m", "property": "electric field gradients and quadrupole couplings", "method": {"name": "r²SCAN", "program": "dft", "known_error": "In our tests on 74 crystals, 83 quadrupole couplings of various elements lay typically 10% from the measured ones, and within 25% four times in five, though small ones can be far off."}, "caution": "Some of these results are doubtful; see the notes after them.", "values": {"sites": null}, "structure": {"cell": {"a": 5.717, "b": 9.903, "c": 5.718, "beta": 109.47}, "sites": [["Zr", "2a", 0, 0, 0], ["Zr", "4g", 0, 0.3333, 0], ["Zr", "4h", 0, 0.1664, 0.5], ["Nb", "2d", 0, 0.5, 0.5], ["C", "4i", 0.2554, 0, 0.7461], ["C", "8j", 0.2451, 0.3366, 0.7453]], "relaxed_in": "r²SCAN", "starting_structure": "a calculated one from the Alexandria database"}, "ground_state": {"method": "r²SCAN", "program": "dft", "energy_above_hull_meV_per_atom": 0, "magnetic_order": "none"}, "notes_on_the_results": {"notes": ["The gradients are for atoms at rest. Vzz is the tensor's principal value of largest size, in 10²¹ V/m², and η its asymmetry. C_Q is the size of eQVzz/h, for ⁹³Nb, which has spin 9/2 and Q = −320 mb (Stone, IAEA, INDC(NDS)-0833, 2021). A site's number counts its element's sites in the structure's order. None is given as a value, since a gradient at Nb didn't settle.", "The gradient at Nb didn't settle, since its Vzz of about +0.22 changes by 0.07 on a coarser mesh of k-points.", "Vzz at other sites: Zr1 +2.47 (with η = 0.87, so of unsure sign), Zr2 −1.48, Zr3 −0.94, C1 +0.21, C2 +0.22.", "At another element's site that isn't called unsure, a coarser mesh of k-points may change the gradient by up to a quarter, or by 0.04 × 10²¹ V/m² where it is small."]}, "run_times": {"this_property": ["r²SCAN single point with electric field gradients, 2 runs (12 atoms): 8 s (576 k-points) and 14 s (11×11×11 k-mesh) on 16 vCPUs (AMD EPYC)."]}}